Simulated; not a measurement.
{"formula": "Ca2ZnAs2", "space_group": "Ibam", "property": "spin–orbit splittings at the band edges", "method": {"name": "r²SCAN with spin–orbit coupling", "program": "dft", "known_error": "In our tests on 11 semiconductors with no atom heavier than tellurium, r²SCAN's split-off energies were typically 5% under the measured ones (in Carrier and Wei, arXiv:cond-mat/0403409), while its gaps are usually too narrow, and its spin splittings have had only one test against measurement (Sakano et al., arXiv:1205.3005)."}, "notes": ["The bands, and so the gap, were made self-consistent with spin–orbit coupling, with no atom moved.", "The crystal has an inversion, which with time reversal keeps every level twofold, so no band's spins are split.", "Coordinates of k are in the reciprocal axes of the conventional cell."], "values": {"r²SCAN_gap_without_the_coupling_eV": 0.6, "r²SCAN_gap_with_the_coupling_eV": 0.53, "valence_top_at": "Γ", "conduction_bottom_at": "zone-boundary point k = (0, 1, 0)", "valence_split_off_energy_eV": 0.27, "valence_spin_splitting_meV": 0, "valence_spin_splitting_coefficient_α_eV_Å": 0, "conduction_spin_splitting_meV": 0, "conduction_spin_splitting_coefficient_α_eV_Å": 0}, "structure": {"cell": {"a": 6.377, "b": 12.195, "c": 6.087}, "sites": [["Ca", "8j", 0.1915, 0.3609, 0], ["Zn", "4a", 0, 0, 0.25], ["As", "8j", 0.2233, 0.1176, 0]], "relaxed_in": "r²SCAN", "starting_structure": "a guess, made by putting other elements into another crystal's structure, and relaxing or resizing it with learned potentials"}, "ground_state": {"method": "r²SCAN", "program": "dft", "energy_above_hull_meV_per_atom": 37, "magnetic_order": "none"}, "notes_on_the_results": {"notes": ["Without the coupling, the valence edge at Γ has three levels within 121 meV. With it, the second pair of levels there lies 68 meV lower than the first, and the third 315 meV lower. That fits one threefold level which the crystal field has split, with a split-off energy of 266 meV, though the levels' orbitals weren't examined.", "Without the coupling, the conduction edge isn't a threefold level that lies clear of the other bands, so it gets no split-off energy.", "The remaining notes are on the crystal's structure and ground state.", "The crystal lies 37 meV per atom above another structure of this formula, one built by analogy with a form of Ca₂CdAs₂, in space group Cmc2_1.", "At its size, the gap in r²SCAN is typically 20 to 40% too narrow, by our tests, and can be under half the real one."]}, "run_times": {"this_property": ["r²SCAN+SOC single point with band energies (10 atoms, 72 k-points, with a search for the band edges over many further k-points): 15 s on 16 vCPUs (AMD EPYC)."]}}